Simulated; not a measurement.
{"formula": "AgV3O8", "space_group": "C2/m", "property": "elastic stiffness", "method": {"name": "r²SCAN, from the stresses under strains of about 1% with the atoms relaxed, at 0 K", "program": "dft", "known_error": "In our tests of r²SCAN on semiconductors and insulators without moments, the bulk modulus was typically 6% from the measured one (167 crystals), and the shear modulus 4%, mostly too high (57). The strained cells have tetrahedra with Blöchl's correction."}, "notes": ["The constants are the independent ones, in Voigt's notation, with x along a and y in the plane of a and b.", "The remaining notes are on the crystal's structure and ground state.", "r²SCAN puts Cu's and Ag's filled d levels too high, so such a compound's gap is typically 0.8 to 1.5 eV too narrow, and can close."], "caution": "The crystal's structure or ground state is in some doubt; see the notes after the results.", "structure": {"cell": {"a": 8.609, "b": 5.506, "c": 7.072, "beta": 94.82}, "sites": [["Ag", "2a", 0, 0, 0], ["V", "2c", 0, 0, 0.5], ["V", "4i", 0.3432, 0, 0.2831], ["O", "4i", 0.2067, 0, 0.4472], ["O", "4i", 0.2518, 0, 0.0724], ["O", "8j", 0.0419, 0.2363, 0.6879]], "relaxed_in": "r²SCAN", "starting_structure": "a calculated one from the Open Quantum Materials Database"}, "values": {"bulk_modulus_GPa": null, "shear_modulus_GPa": null, "young_modulus_GPa": null, "poisson_ratio": null, "elastically_stable": false, "elastic_constants_GPa": {"C11": 96.4, "C12": 57.2, "C13": 25.9, "C22": 181, "C23": 32.7, "C33": 49.9, "C44": 11.8, "C55": 36.3, "C66": 20.4, "C15": 27.1, "C25": 13.1, "C35": 19.5, "C46": 26.0}, "density_g_per_cm3": 3.86}, "ground_state": {"method": "r²SCAN", "program": "dft", "energy_above_hull_meV_per_atom": 70, "magnetic_order": "none"}, "notes_on_the_results": {"notes": ["The crystal is mechanically unstable, and has no moduli: a strain in the proportions ε₄ = 1, ε₆ = −0.8 lowers its energy.", "The remaining notes are on the crystal's structure and ground state.", "The crystal lies 70 meV per atom above another structure of this formula, one from Alexandria in space group P2_1/m."]}, "run_times": {"this_property": ["r²SCAN relaxation in a fixed cell for the elastic constants, 9 runs (12 atoms, 1,690 k-points): from 30 s (1 step) to 1.8 min (6 steps) on 16 vCPUs, summing to 8.5 min.", "r²SCAN single point for the elastic constants (12 atoms, 1,690 k-points): 42 s on 16 vCPUs (Intel Xeon).", "Together these used 2.4 vCPU-hours."]}}